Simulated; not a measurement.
{"formula": "SrCu2Ge", "space_group": "P6_3/mmc", "property": "orbital make-up of the electronic states", "method": {"name": "r²SCAN, with Löwdin's projections of the states", "program": "our DFT code", "known_error": "In our tests on 61 crystals, our DFT code and VASP agreed within 0.05 eV on a centre and 1 point on a share nine times in ten, but another choice of orbitals often changes a share by 10 to 60% of itself, and typically moves a centre by 0.1 eV, or by 0.3 for an early metal's d and 0.7 for a metal's p."}, "notes": ["Our DFT code projects the states on free atoms' orbitals, made orthogonal by Löwdin's method, and our own script averages over energy, so counts and shares are approximate.", "A shell's centre is the mean energy of the middle 80% of its filled states, over all its element's atoms, and its marks are the means around their 10% and 90% points. Its count includes its share of the bonds, so a formally empty shell has one too.", "Energies are from the Fermi level, and states are counted down to −12 eV, or −17 for Ge 4s and Ge 4p. A shell may have gaps between its marks, so its centre is a mean and needn't be a level. Weight in a distant band can pull a mark far out, and the centre too.", "Densities of states are of both spins, and are converged to about 5%, except beside narrow peaks and in dips. Those at the Fermi level are averaged over about 0.1 eV, so beside a steep edge they take in its tail.", "The rest of the states lies in shells that aren't named, such as most elements' outer s, or in no orbital, as between the atoms. Most metals' empty p shells aren't projected on, so their neighbours' counts and shares take in part of that weight.", "The empty d shell of Sr is projected on for the shares, and not for the counts.", "The d shell of Sr is wide enough to take in part of the neighbours' states, so its weight at the Fermi level can be too high."], "values": {"filled_shells": {"Cu 3d": {"electrons_per_atom": 9.8, "centre_eV": -3.48, "lower_mark_eV": -4.5, "upper_mark_eV": -2.6}, "Ge 4s": {"electrons_per_atom": 1.6, "centre_eV": -9.24, "lower_mark_eV": -10.5, "upper_mark_eV": -3.5}, "Ge 4p": {"electrons_per_atom": 3.9, "centre_eV": -3.18, "lower_mark_eV": -5.9, "upper_mark_eV": -0.8}}, "states_at_the_fermi_level_per_eV_per_atom": 0.33, "mean_states_per_eV_per_atom_in_ranges_from_the_fermi_level": {"−1.5 to 0 eV": 0.38, "−0.3 to 0 eV": 0.28, "0 to 0.3 eV": 0.37, "0 to 1.5 eV": 0.4}, "shares_at_the_fermi_level_percent": {"Sr 4d": 38, "Ge 4p": 22, "Cu 3d": 12, "Ge 4s": 2, "the rest": 27}, "states_at_the_fermi_level_per_eV_per_atom_of_its_element": {"Sr 4d": 0.5, "Cu 3d": 0.076, "Ge 4s": 0.031, "Ge 4p": 0.29}}, "structure": {"cell": {"a": 4.209, "c": 10.588}, "sites": [["Sr", "2c", "1/3", "2/3", 0.25], ["Cu", "4f", "1/3", "2/3", 0.5383], ["Ge", "2a", 0, 0, 0]], "relaxed_in": "r²SCAN", "starting_structure": "a calculated one from the Alexandria database"}, "ground_state": {"method": "r²SCAN", "program": "our DFT code", "energy_above_hull_meV_per_atom": 66, "magnetic_order": "none"}, "notes_on_the_results": {"notes": ["Within 1.5 eV of the Fermi level the density of states, per eV and atom and averaged over about 0.1 eV, is highest (0.63) at +0.60 eV. It stays above half of that from −0.03 to +0.83 eV. Within 1.5 eV of the Fermi level it is lowest (0.21) at +1.05 eV."]}, "run_times": {"this_property": ["Our DFT code, r²SCAN single point with density of states, 2 runs (8 atoms, 400 k-points, 2,268-point k-mesh for the density of states): 57 to 58 s each on 4 vCPUs (Intel Xeon).", "Of these, the runs added for the analysis of the shells (methods run: r²SCAN) used 3.8 vCPU-minutes.", "Of these, the runs added for the analysis of the Fermi level (methods run: r²SCAN) used 3.9 vCPU-minutes.", "A calculation may also rest on runs that weren't added for it."]}}